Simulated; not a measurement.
{"formula": "GeBrF", "space_group": "P2_1/m", "property": "orbital make-up of the electronic states", "method": {"name": "r²SCAN+rVV10, with Löwdin's projections of the states", "program": "our DFT code", "known_error": "In our tests on 61 crystals, our DFT code and VASP agreed within 0.05 eV on a centre and 1 point on a share nine times in ten, but another choice of orbitals often changes a share by 10 to 60% of itself, and typically moves a centre by 0.1 eV, or by 0.3 for an early metal's d and 0.7 for a metal's p."}, "notes": ["Our DFT code projects the states on free atoms' orbitals, made orthogonal by Löwdin's method, and our own script averages over energy, so counts and shares are approximate.", "A shell's centre is the mean energy of the middle 80% of its filled states, over all its element's atoms, and its marks are the means around their 10% and 90% points. Its count includes its share of the bonds, so a formally empty shell has one too.", "What a shell has below the lowest energy that is counted, as in the 2s bands of N, O and F, is left out, so its count can be short.", "Energies are from the valence-band top, and states are counted down to −12 eV, or −17 for Ge 4s. A shell may have gaps between its marks, so its centre is a mean and needn't be a level. Weight in a distant band can pull a mark far out, and the centre too.", "The shares of the highest filled and the lowest empty state are means over any states that are degenerate with them. Those within 0.3 eV can differ, since a flatter band nearby can outweigh that state.", "The rest of the states lies in shells that aren't named, such as most elements' outer s, or in no orbital, as between the atoms.", "These states are calculated without spin–orbit coupling, which would split Br 4p.", "The remaining notes are on the crystal's structure and ground state.", "The gap of a halide in r²SCAN+rVV10 is typically 25 to 35% too narrow, by our tests."], "caution": "The crystal's structure or ground state is in some doubt; see the notes after the results.", "structure": {"cell": {"a": 5.019, "b": 5.426, "c": 5.9, "beta": 120.97}, "sites": [["Ge", "2e", 0.3322, 0.25, 0.172], ["Br", "2e", 0.2835, 0.25, 0.5688], ["F", "2a", 0, 0, 0]], "relaxed_in": "r²SCAN+rVV10", "starting_structure": "a calculated one from the Alexandria database"}, "values": {"filled_shells": {"Ge 4s": {"electrons_per_atom": 1.8, "centre_eV": -5.23, "lower_mark_eV": -9.8, "upper_mark_eV": -0.6}, "Ge 4p": {"electrons_per_atom": 1.2, "centre_eV": -3.19, "lower_mark_eV": -6.2, "upper_mark_eV": -0.6}, "Br 4p": {"electrons_per_atom": 5.3, "centre_eV": -1.79, "lower_mark_eV": -4.4, "upper_mark_eV": -0.6}, "F 2p": {"electrons_per_atom": 5.6, "centre_eV": -5.07, "lower_mark_eV": -8.4, "upper_mark_eV": -3.4}}, "shares_within_0.3_eV_of_the_valence_band_top_percent": {"Br 4p": 51, "Ge 4s": 24, "Ge 4p": 17, "F 2p": 7, "the rest": 2}, "shares_within_0.3_eV_of_the_conduction_band_bottom_percent": {"Ge 4p": 76, "Br 4p": 11, "Ge 4s": 3, "F 2p": 1, "the rest": 8}, "shares_of_the_highest_filled_state_percent": {"Br 4p": 55, "Ge 4s": 25, "Ge 4p": 12, "F 2p": 6, "the rest": 1}, "shares_of_the_lowest_empty_state_percent": {"Ge 4p": 78, "Br 4p": 10, "Ge 4s": 4, "the rest": 8}}, "ground_state": {"method": "r²SCAN+rVV10", "program": "our DFT code", "energy_above_hull_meV_per_atom": 40, "magnetic_order": "none"}, "notes_on_the_results": {"notes": ["The remaining notes are on the crystal's structure and ground state.", "The crystal's relaxation moved far from the starting structure."]}, "run_times": {"this_property": ["Our DFT code, r²SCAN+rVV10 single point with density of states (6 atoms, 150 k-points, 1,320-point k-mesh for the density of states): 17 s on 16 vCPUs (Intel Xeon)."]}}